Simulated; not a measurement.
{"formula": "Y2Pt5Cu5", "space_group": "Pmmm", "property": "orbital make-up of the electronic states", "method": {"name": "r²SCAN, with Löwdin's projections of the states", "program": "our DFT code", "known_error": "In our tests on 61 crystals, our DFT code and VASP agreed within 0.05 eV on a centre and 1 point on a share nine times in ten, but another choice of orbitals often changes a share by 10 to 60% of itself, and typically moves a centre by 0.1 eV, or by 0.3 for an early metal's d and 0.7 for a metal's p."}, "notes": ["Our DFT code projects the states on free atoms' orbitals, made orthogonal by Löwdin's method, and our own script averages over energy, so counts and shares are approximate.", "A shell's centre is the mean energy of the middle 80% of its filled states, over all its element's atoms, and its marks are the means around their 10% and 90% points. Its count includes its share of the bonds, so a formally empty shell has one too.", "Energies are from the Fermi level, and states are counted down to −12 eV, or −17 for Y 4d. A shell may have gaps between its marks, so its centre is a mean and needn't be a level. Weight in a distant band can pull a mark far out, and the centre too.", "Densities of states are of both spins, and are converged to about 5%, except beside narrow peaks and in dips. Those at the Fermi level are averaged over about 0.1 eV, so beside a steep edge they take in its tail.", "The rest of the states lies in shells that aren't named, such as most elements' outer s, or in no orbital, as between the atoms. Most metals' empty p shells aren't projected on, so their neighbours' counts and shares take in part of that weight.", "The d shell of Y is wide enough to take in part of the neighbours' states, so its weight in the filled states and at the Fermi level can be too high.", "These states are calculated without spin–orbit coupling, which would split Pt 5d."], "values": {"filled_shells": {"Y 4d": {"electrons_per_atom": 2.0, "centre_eV": -3.17, "lower_mark_eV": -5.9, "upper_mark_eV": -0.6}, "Pt 5d": {"electrons_per_atom": 9.1, "centre_eV": -3.2, "lower_mark_eV": -5.3, "upper_mark_eV": -1.0}, "Cu 3d": {"electrons_per_atom": 9.7, "centre_eV": -2.77, "lower_mark_eV": -4.3, "upper_mark_eV": -1.5}}, "states_at_the_fermi_level_per_eV_per_atom": 0.32, "mean_states_per_eV_per_atom_in_ranges_from_the_fermi_level": {"−1.5 to 0 eV": 0.93, "−0.3 to 0 eV": 0.43, "0 to 0.3 eV": 0.25, "0 to 1.5 eV": 0.4}, "shares_at_the_fermi_level_percent": {"Pt 5d": 32, "Y 4d": 18, "Cu 3d": 15, "the rest": 35}, "states_at_the_fermi_level_per_eV_per_atom_of_its_element": {"Y 4d": 0.34, "Pt 5d": 0.25, "Cu 3d": 0.11}}, "structure": {"cell": {"a": 4.314, "b": 5.037, "c": 8.973}, "sites": [["Y", "1a", 0, 0, 0], ["Y", "1g", 0, 0.5, 0.5], ["Pt", "1d", 0.5, 0, 0.5], ["Pt", "2q", 0, 0, 0.3233], ["Pt", "2r", 0, 0.5, 0.1651], ["Cu", "1f", 0.5, 0.5, 0], ["Cu", "4v", 0.5, 0.2498, 0.2426]], "relaxed_in": "r²SCAN", "starting_structure": "a calculated one from the Alexandria database"}, "ground_state": {"method": "r²SCAN", "program": "our DFT code", "energy_above_hull_meV_per_atom": 23, "magnetic_order": "none"}, "notes_on_the_results": {"notes": ["Within 1.5 eV of the Fermi level the density of states, per eV and atom and averaged over about 0.1 eV, is highest (1.48) at −1.05 eV. Within 1.5 eV of the Fermi level it is lowest (0.24) at +0.20 eV."]}, "run_times": {"this_property": ["Our DFT code, r²SCAN single point with density of states (12 atoms, 224 k-points, 1,560-point k-mesh for the density of states): 36 s on 16 vCPUs (AMD EPYC)."]}}